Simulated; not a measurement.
{"formula": "RbSeS2", "space_group": "P1", "property": "relaxed structure and formation energy", "method": {"name": "r²SCAN+rVV10", "program": "dft", "known_error": "On compounds with a large volume per atom in our tests, it missed measured formation enthalpies by 0.06 eV per atom and volumes by 1.7% on average. Its competing phases and elements may have used any of our builds. Put on one zero, their energies agreed within 0.13 meV per atom in nine of ten, but about one magnetic run in fifty ended in another state."}, "notes": ["The hull is built from a list of measured and predicted phases of these elements, in the same method. Most of those were relaxed by a learned potential and then loosely by DFT, which in a few left the potential's cell as it was.", "A label such as Rb1 counts that element's sites, in the structure's order.", "The formation energy is relative to bcc Rb, trigonal Se and orthorhombic S₈.", "Our list of phases has no other structure of this formula, so none was compared.", "The gap in r²SCAN+rVV10 is typically 20 to 30% too narrow, by our tests."], "structure": {"cell": {"a": 6.082, "b": 6.527, "c": 6.792, "alpha": 88.42, "beta": 74.71, "gamma": 66.31}, "sites": [["Rb", "1a", 0, 0, 0], ["Rb", "1a", 0.4823, 0.663, 0.4029], ["Se", "1a", 0.4767, 0.3483, 0.8589], ["Se", "1a", 0.9265, 0.1508, 0.5047], ["S", "1a", 0.1126, 0.4672, 0.1326], ["S", "1a", 0.1929, 0.3175, 0.3937], ["S", "1a", 0.5215, 0.0158, 0.7227], ["S", "1a", 0.6417, 0.7582, 0.8977]], "relaxed_in": "r²SCAN+rVV10", "before_relaxation": {"source": "a calculated one from the Alexandria database", "space_group": "P1", "cell": {"a": 6.294, "b": 6.779, "c": 6.99, "alpha": 86.37, "beta": 73.41, "gamma": 67.26}, "sites": [["Rb", "1a", 0, 0, 0], ["Rb", "1a", 0.4857, 0.6645, 0.4177], ["Se", "1a", 0.4826, 0.3367, 0.8558], ["Se", "1a", 0.9271, 0.1591, 0.503], ["S", "1a", 0.1158, 0.4607, 0.1099], ["S", "1a", 0.1563, 0.3564, 0.3871], ["S", "1a", 0.5326, 0.0139, 0.7275], ["S", "1a", 0.6235, 0.7694, 0.9116]]}}, "values": {"formation_energy_eV_per_atom": -0.581, "energy_above_hull_meV_per_atom": 61, "cohesive_energy_eV_per_atom": 3.0, "band_gap_eV": 1.43, "gap_is_direct": false, "least_direct_gap_eV": 1.46, "density_g_per_cm3": 3.2, "volume_Å3_per_atom": 29.65, "magnetic_order": "none", "dimensions_of_bonding": 3, "is_polar": true, "nearest_neighbours_Å": {"S–S": 2.03, "Se–S": 2.26, "Rb–S": 3.27}, "neighbours": {"Rb1": "5 S at 3.27 to 3.57 Å and 3 Se (1 at 3.45, 1 at 3.46 and 1 at 3.57 Å) [1 more S at 3.83 Å]", "Rb2": "8 S at 3.33 to 3.98 Å and 3 Se (1 at 3.50, 1 at 3.54 and 1 at 3.67 Å) [1 more Se at 4.29 Å]", "Se1": "2 S at 2.27 and 2.34 Å (106° apart) and 2 Rb at 3.45 and 3.67 Å", "Se2": "1 S at 2.26 Å and 4 Rb at 3.46 to 3.57 Å", "S1": "1 S at 2.08 Å, 1 Se at 2.34 Å (S–S–Se 110°) and 4 Rb at 3.41 to 3.83 Å", "S2": "1 S at 2.08 Å, 1 Se at 2.26 Å (S–S–Se 106°) and 4 Rb (1 at 3.38 and 3 at 3.92 to 4.09 Å)", "S3": "1 S at 2.03 Å, 1 Se at 2.27 Å (S–S–Se 113°) and 2 Rb at 3.27 and 3.33 Å", "S4": "1 S at 2.03 Å and 3 Rb (1 at 3.37, 1 at 3.42 and 1 at 3.45 Å)"}, "lowest_mixture_of_other_formulas": [{"formula": "Rb2S5", "space_group": "P2_12_12_1", "share_of_atoms": 0.7, "formation_energy_eV_per_atom": -0.74, "structure_is_from": "the Materials Project"}, {"formula": "Rb2Se5", "space_group": "P2_12_12_1", "share_of_atoms": 0.175, "formation_energy_eV_per_atom": -0.71, "structure_is_from": "the Materials Project"}, {"formula": "Se", "share_of_atoms": 0.125}], "energy_above_that_mixture_meV_per_atom": 61}, "notes_on_the_results": {"notes": ["DFT reaches this structure both by itself and after a learned potential has taken the relaxation's first steps. No distortion of lower symmetry was looked for, except any that an order of spins or orbitals brings, so the crystal may be unstable against one.", "No moments survive from a start with parallel spins.", "The band gap is indirect, from a point near k = (0.32, 0.32, −0.15) to the zone-boundary point k = (0.5, 0.5, 0). At their nearest, the two edges' k-points lie 0.24 Å⁻¹ apart. The least direct gap lies at the zone-boundary point k = (0.5, 0.5, 0). Here k is in the reciprocal axes of the conventional cell."]}, "run_times": {"relaxation_and_ground_state": ["The learned potential PET-MAD, first guess at the structure, which DFT may not use (8 atoms): 20 s on 4 vCPUs (AMD EPYC).", "r²SCAN+rVV10 single point, 3 runs (8 atoms): from 13 s (36 k-points, spin-polarised) to 19 s (180 k-points) on 4 vCPUs, summing to 46 s.", "r²SCAN+rVV10 relaxation, 3 runs (8 atoms): from 15 s (36 k-points, 7 steps) to 25 s (36 k-points, 18 steps) on 4 vCPUs, summing to 60 s.", "r²SCAN+rVV10 single point with band energies (8 atoms, 48 k-points, bands at 156 k-points): 19 s on 4 vCPUs (AMD EPYC 9R45).", "r²SCAN+rVV10 single point with band energies, 2 runs (8 atoms, 48 k-points): 3 s (bands at 15 k-points) and 3 s (bands at 22 k-points) on one H100 GPU.", "Together these used 9.7 vCPU-minutes and 6 s of an H100."]}}